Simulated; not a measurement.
{"material": "amorphous Ge₄₀Te₃₁S₂₉", "family": "selector and phase-change alloys", "design": {"base": "Ge", "second": "S", "second_percent": 29, "third": "Te", "third_percent": 31, "fourth": null, "fourth_percent": 0}, "nominal_atomic_percent": {"Ge": 40.0, "S": 29.0, "Te": 31.0}, "method": "One cell of this glass, which learned potentials quenched from the melt and DFT then relaxed. One cell's values scatter about the glass's. The melts were cooled under a load, which was chosen to bring six trial glasses near their measured densities. So fast a quench leaves more disorder than a real glass has, and the composition may really crystallise or unmix. VASP then calculated the cells in r²SCAN+rVV10 at one k-point, without spin. A cell counts as relaxed if no force is over 0.15 eV/Å. A learned potential proposes how the ions follow a strain or a field, and directions in which it slides are pinned. That can leave one cell's modulus a fifth too high. The moduli are Voigt's averages, an upper bound. Neighbours are counted within 0.4 Å of the sum of their covalent radii but not across four-membered rings, and their means are over the atoms. The mean bond length averages each kind of bond's median. The formation energy is from the elements' crystals and molecules, whose runs had their own cutoff and k-meshes, with no correction. The electrons' responses are plain r²SCAN's. The spectrum is of independent electrons on a finer mesh, with the empty bands raised by HSE06's shift. Tauc's line is fitted where α is 100,000 to 400,000 per cm. The index is at 1550 nm, from that spectrum alone. The index leaves out the defects' absorption, below the Tauc gap or under 0.25 eV in r²SCAN. A nearly gapless cell's index can be a fifth from the others'.", "check_against_measurements": {"summary": "Against measurements on chalcogenide films and glasses, this method's mean error, and its root-mean-square error in a change, were: density 3% low and 4% (32 cases, and 1 with no value); Young's modulus 14% low and 20% (32 cases); index 7% high and 11% (18 cases); dielectric constant κ 4% high and 24% (8 cases, and 2 with no value); Tauc gap 22% low and 29% (27 cases). Over amorphous materials of all sorts, they were 1% high and 2% for 50 bond lengths, and 1% high and 13% for 53 coordination numbers. Between like materials the Tauc gap did no better than predicting no change. There were too few cases to judge dielectric constant κ. No formation energy or thermal conductivity was compared.", "properties": {"density": {"bar": "met", "least_change_taken_as_resolved": "10%"}, "Young's modulus": {"bar": "missed, with an error in a change of 20%, against a bar of 13% and 44% for predicting no change", "least_change_taken_as_resolved": "22%"}, "refractive index": {"bar": "missed, with an error in a change of 11%, against a bar of 3.5% and 22% for predicting no change", "least_change_taken_as_resolved": "13%"}, "mean bond length": {"bar": "missed, with an error in a change of 2.7% among films, against a bar of 2% and 22% for predicting no change", "least_change_taken_as_resolved": "4%"}, "mean coordination number": {"bar": "missed, with an error in a change of 13% (15% among films), against a bar of 10% and 69% for predicting no change", "least_change_taken_as_resolved": "17%"}}, "failed": {"Tauc gap, between like materials": "an error in a change of 29%, against a bar of 9% and 24% for predicting no change"}}, "atoms_in_the_cell": {"Ge": 40, "S": 29, "Te": 31}, "density_g_per_cm3": 4.473, "youngs_modulus_gpa": 26.469, "mean_coordination": 2.76, "mean_bond_length_angstrom": 2.465, "formation_energy_ev_per_atom": -0.089, "static_dielectric_constant": 17.48, "refractive_index": 3.67, "tauc_gap_ev": 0.823, "bulk_modulus_gpa": 19.594, "shear_modulus_gpa": 10.381, "electronic_dielectric_constant": 10.638, "hse06_gap_between_levels_at_gamma_ev": 0.645, "failures": [], "structure_from_the_learned_potential": {"cubic_cell_side_angstrom": 14.244, "positions_angstrom": {"Ge": [[7.417, 11.331, 11.897], [9.758, 4.332, 13.469], [6.082, 10.913, 5.579], [12.801, 8.887, 5.309], [8.07, 6.369, 1.083], [2.108, 0.441, 3.674], [10.025, 13.401, 2.612], [11.512, 11.176, 7.763], [3.59, 9.151, 10.377], [1.218, 0.401, 12.113], [10.061, 10.892, 3.134], [13.128, 6.621, 4.311], [5.57, 3.15, 5.814], [11.685, 5.378, 2.678], [6.679, 7.155, 11.092], [0.336, 11.558, 1.048], [9.823, 8.297, 10.476], [0.792, 5.205, 1.441], [13.54, 14.157, 8.633], [8.591, 9.251, 4.315], [12.254, 5.633, 7.678], [10.793, 4.605, 11.211], [6.472, 14.106, 6.904], [4.277, 2.934, 3.727], [0.204, 7.833, 8.404], [8.497, 5.788, 3.555], [6.356, 12.749, 10.094], [4.578, 11.972, 8.59], [6.406, 8.53, 3.352], [5.122, 0.132, 12.919], [13.916, 12.704, 3.294], [11.034, 11.905, 13.614], [12.186, 13.678, 5.036], [5.432, 4.831, 9.512], [2.922, 11.656, 13.264], [9.238, 4.539, 9.305], [12.672, 2.956, 10.805], [1.62, 5.529, 10.768], [8.331, 0.894, 14.231], [0.383, 8.603, 12.883]], "S": [[2.81, 11.201, 9.795], [10.0, 4.16, 3.538], [10.466, 3.996, 7.557], [11.438, 9.022, 7.096], [4.301, 13.951, 7.426], [7.298, 1.793, 6.155], [13.625, 9.567, 0.418], [7.831, 13.496, 8.561], [6.309, 1.822, 13.84], [13.306, 4.917, 5.711], [2.961, 0.377, 13.597], [7.58, 4.806, 13.799], [13.581, 11.914, 8.235], [8.009, 14.136, 1.961], [9.804, 7.396, 4.489], [10.633, 0.715, 4.067], [12.267, 10.274, 3.589], [11.573, 13.454, 1.038], [5.821, 9.293, 10.447], [8.557, 8.109, 12.277], [0.413, 0.39, 2.236], [7.836, 9.747, 6.338], [2.537, 11.348, 1.282], [5.164, 0.354, 10.723], [10.602, 12.528, 6.259], [6.798, 12.925, 5.05], [5.173, 10.346, 3.607], [4.483, 10.406, 7.009], [10.128, 2.311, 0.105]], "Te": [[3.027, 8.702, 12.931], [1.938, 2.778, 4.816], [7.34, 2.992, 10.02], [14.215, 2.545, 12.895], [5.71, 12.04, 13.902], [13.204, 3.439, 2.007], [0.941, 9.296, 6.21], [7.121, 5.319, 5.865], [14.191, 3.998, 8.934], [10.694, 6.625, 0.478], [8.306, 7.021, 8.77], [5.11, 7.055, 5.16], [1.74, 12.472, 4.948], [4.589, 5.013, 2.205], [9.972, 10.853, 9.899], [4.481, 0.611, 2.635], [13.363, 1.28, 6.433], [3.886, 3.49, 7.71], [11.974, 6.909, 10.912], [1.698, 0.383, 9.547], [11.631, 0.634, 10.218], [1.263, 6.954, 3.289], [2.868, 7.171, 8.808], [9.093, 13.537, 12.352], [14.009, 9.623, 10.536], [9.465, 10.148, 0.767], [2.85, 4.002, 0.368], [14.15, 12.489, 12.8], [6.095, 8.037, 0.84], [3.599, 3.767, 11.138], [13.819, 6.149, 13.525]]}}, "structure_relaxed_by_dft": {"cubic_cell_side_angstrom": 14.248, "positions_angstrom": {"Ge": [[7.407, 11.275, 11.976], [9.717, 4.343, 13.372], [6.114, 11.032, 5.601], [12.764, 8.883, 5.284], [8.103, 6.375, 1.106], [2.014, 0.309, 3.638], [10.007, 13.425, 2.592], [11.514, 11.198, 7.745], [3.569, 9.183, 10.354], [1.235, 0.38, 12.089], [10.013, 10.94, 3.13], [13.09, 6.612, 4.302], [5.663, 3.015, 5.753], [11.709, 5.34, 2.637], [6.704, 7.143, 11.028], [0.324, 11.55, 1.072], [9.894, 8.313, 10.459], [0.863, 5.234, 1.475], [13.542, 14.15, 8.615], [8.591, 9.286, 4.316], [12.029, 5.569, 7.607], [10.855, 4.648, 11.149], [6.538, 14.152, 7.037], [4.362, 2.564, 3.724], [0.106, 7.788, 8.393], [8.547, 5.804, 3.543], [6.32, 12.69, 10.178], [4.545, 12.042, 8.624], [6.39, 8.598, 3.401], [5.091, 0.148, 12.988], [13.804, 12.638, 3.31], [10.978, 11.873, 13.583], [12.187, 13.68, 5.078], [5.477, 4.945, 9.454], [2.938, 11.728, 13.278], [9.25, 4.527, 9.284], [12.675, 2.946, 10.754], [1.575, 5.478, 10.677], [8.299, 0.939, 14.224], [0.425, 8.632, 12.916]], "S": [[2.746, 11.226, 9.77], [10.024, 4.149, 3.544], [10.307, 3.895, 7.45], [11.44, 9.035, 7.104], [4.348, 14.044, 7.48], [7.433, 1.864, 6.47], [13.713, 9.485, 0.518], [7.847, 13.391, 8.66], [6.269, 1.865, 13.88], [13.289, 4.933, 5.73], [2.924, 0.441, 13.636], [7.563, 4.857, 13.804], [13.611, 11.92, 8.137], [7.995, 14.218, 1.972], [9.83, 7.423, 4.5], [10.65, 0.716, 4.051], [12.228, 10.25, 3.55], [11.547, 13.418, 1.0], [5.8, 9.277, 10.334], [8.611, 8.145, 12.237], [0.268, 0.339, 2.25], [7.849, 9.82, 6.347], [2.543, 11.399, 1.297], [5.135, 0.322, 10.787], [10.558, 12.574, 6.294], [6.855, 13.054, 5.119], [5.23, 10.48, 3.61], [4.476, 10.518, 6.995], [10.126, 2.32, 0.031]], "Te": [[3.071, 8.768, 12.925], [2.016, 2.626, 4.801], [7.334, 3.099, 10.163], [0.011, 2.577, 12.814], [5.738, 12.062, 13.963], [13.267, 3.431, 1.983], [0.908, 9.224, 6.208], [7.102, 5.29, 5.74], [14.056, 3.936, 8.741], [10.736, 6.595, 0.453], [8.347, 7.017, 8.746], [5.119, 7.138, 5.219], [1.634, 12.381, 4.964], [4.789, 4.726, 2.366], [10.108, 10.891, 9.958], [4.371, 0.266, 2.559], [13.305, 1.35, 6.467], [3.976, 3.688, 7.551], [12.079, 6.975, 10.912], [1.702, 0.392, 9.512], [11.64, 0.593, 10.244], [1.291, 6.925, 3.37], [2.795, 7.202, 8.781], [9.045, 13.552, 12.354], [14.016, 9.64, 10.565], [9.417, 10.141, 0.783], [2.966, 4.113, 0.459], [14.108, 12.48, 12.814], [6.08, 7.984, 0.909], [3.64, 3.931, 11.121], [13.922, 6.127, 13.494]]}}, "run_times": ["melt and quench on a learned NEP in LAMMPS, and an anneal on PET-MAD-S 1.6, 6 runs (100 atoms): 952 to 2,401 s each on 4 vCPUs (AMD EPYC).", "r²SCAN+rVV10 relaxation in VASP, 6 runs (100 atoms): 838 to 1,718 s each on 16 vCPUs (AMD EPYC, Intel Xeon).", "r²SCAN response to a field in VASP, 4 runs (100 atoms): 2,607 to 3,549 s each on 16 vCPUs (AMD EPYC).", "r²SCAN+rVV10 force constants in VASP, 4 runs (100 atoms): 312 to 833 s each on 16 vCPUs (AMD EPYC, Intel Xeon).", "r²SCAN+rVV10 elastic constants in VASP, 6 runs (100 atoms): 1,106 to 1,718 s each on 16 vCPUs (AMD EPYC).", "HSE06 levels in VASP, 4 runs (100 atoms): 155 to 277 s each on 16 vCPUs (AMD EPYC, Intel Xeon).", "r²SCAN optical spectrum in VASP, 4 runs (100 atoms): 691 to 909 s each on 16 vCPUs (AMD EPYC)."]}